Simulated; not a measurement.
{"formula": "Bi4SnSe7", "space_group": "P-3m1", "property": "infrared spectrum", "method": {"name": "r²SCAN+rVV10, from the harmonic vibrations at Γ and the Born charges, with the response to a field in r²SCAN", "program": "dft", "known_error": "In our tests of r²SCAN on 200 measured infrared and Raman lines of 41 crystals, half of the frequencies were within 1.6% and nine in ten within 7%, soft ones worst, but no intensity was compared with a measurement."}, "notes": ["By symmetry, the optical modes are 5A1g + 5Eg, seen in Raman spectra alone; and 6A2u + 6Eu, seen in infrared spectra alone.", "Only a few kinds of bond are examined in naming a mode's motion, so it may also stretch others.", "The lines are at their harmonic, transverse frequencies. Stability away from Γ wasn't calculated. Intensities are areas, averaged over directions and for a mole of the formula as it's written. A relative one has the largest as 100, and is null where symmetry forbids the line. Brackets give the direction of the field that is absorbed. Only the main shares of the kinetic energy are given.", "The remaining notes are on the crystal's structure and ground state.", "Without spin–orbit coupling, the gap in r²SCAN+rVV10 of a compound of Pb, Bi or Po can be far wider than the real one, as it is in PbTe and Bi₂Te₃.", "With spin–orbit coupling a gap in r²SCAN+rVV10 is usually too narrow, so it needn't be nearer the real one than the gap without."], "caution": "Some of these results are doubtful; see the notes after them.", "structure": {"cell": {"a": 4.157, "c": 23.003}, "sites": [["Bi", "2d", "1/3", "2/3", 0.1612], ["Bi", "2d", "1/3", "2/3", 0.4162], ["Sn", "1a", 0, 0, 0], ["Se", "1b", 0, 0, 0.5], ["Se", "2c", 0, 0, 0.2281], ["Se", "2d", "1/3", "2/3", 0.6511], ["Se", "2d", "1/3", "2/3", 0.9236]], "relaxed_in": "r²SCAN+rVV10", "starting_structure": "a calculated one from the Alexandria database"}, "values": {"infrared_active_lines": 12, "strongest_line_cm-1": 65, "its_intensity_km_per_mol": 4874, "total_intensity_km_per_mol": 6520, "highest_polar_longitudinal_frequency_cm-1": 179, "lines": [{"frequency_cm-1": 15, "symmetry": "Eu (⊥ c)", "relative_intensity": 0, "raman_active": false, "kinetic_energy": "Bi 65%, Se 27%"}, {"frequency_cm-1": 24, "symmetry": "A2u (∥ c)", "relative_intensity": 0, "raman_active": false, "kinetic_energy": "Bi 57%, Se 36%"}, {"frequency_cm-1": 29, "symmetry": "Eg", "relative_intensity": null, "raman_active": true, "kinetic_energy": "Bi 80%, Se 20%"}, {"frequency_cm-1": 39, "symmetry": "Eg", "relative_intensity": null, "raman_active": true, "kinetic_energy": "Bi 83%, Se 17%"}, {"frequency_cm-1": 49, "symmetry": "A1g", "relative_intensity": null, "raman_active": true, "kinetic_energy": "Bi 66%, Se 34%"}, {"frequency_cm-1": 56, "symmetry": "Eu (⊥ c)", "relative_intensity": 0, "raman_active": false, "kinetic_energy": "Sn 63%, Bi 25%"}, {"frequency_cm-1": 65, "symmetry": "Eu (⊥ c)", "relative_intensity": 100, "raman_active": false, "kinetic_energy": "Se 65%, Bi 18%, Sn 17%", "motion": "stretches Bi–Se"}, {"frequency_cm-1": 70, "symmetry": "A1g", "relative_intensity": null, "raman_active": true, "kinetic_energy": "Bi 68%, Se 32%"}, {"frequency_cm-1": 83, "symmetry": "Eu (⊥ c)", "relative_intensity": 15, "raman_active": false, "kinetic_energy": "Se 74%, Bi 25%", "motion": "stretches Bi–Se"}, {"frequency_cm-1": 101, "symmetry": "A2u (∥ c)", "relative_intensity": 0, "raman_active": false, "kinetic_energy": "Sn 42%, Se 38%, Bi 20%"}, {"frequency_cm-1": 109, "symmetry": "Eg", "relative_intensity": null, "raman_active": true, "kinetic_energy": "Se 86%", "motion": "stretches Bi–Se"}, {"frequency_cm-1": 132, "symmetry": "Eg", "relative_intensity": null, "raman_active": true, "kinetic_energy": "Se 88%", "motion": "stretches Bi–Se"}, {"frequency_cm-1": 135, "symmetry": "Eu (⊥ c)", "relative_intensity": 5, "raman_active": false, "kinetic_energy": "Se 91%"}, {"frequency_cm-1": 137, "symmetry": "Eg", "relative_intensity": null, "raman_active": true, "kinetic_energy": "Se 90%", "motion": "stretches Bi–Se"}, {"frequency_cm-1": 139, "symmetry": "Eu (⊥ c)", "relative_intensity": 0, "raman_active": false, "kinetic_energy": "Se 94%", "motion": "stretches Bi–Se"}, {"frequency_cm-1": 145, "symmetry": "A2u (∥ c)", "relative_intensity": 12, "raman_active": false, "kinetic_energy": "Se 69%, Sn 21%", "motion": "stretches Bi–Se"}, {"frequency_cm-1": 152, "symmetry": "A1g", "relative_intensity": null, "raman_active": true, "kinetic_energy": "Se 99%", "motion": "stretches Bi–Se"}, {"frequency_cm-1": 161, "symmetry": "A2u (∥ c)", "relative_intensity": 0, "raman_active": false, "kinetic_energy": "Se 89%", "motion": "stretches Bi–Se"}, {"frequency_cm-1": 175, "symmetry": "A2u (∥ c)", "relative_intensity": 0, "raman_active": false, "kinetic_energy": "Se 66%, Bi 21%"}, {"frequency_cm-1": 178, "symmetry": "A2u (∥ c)", "relative_intensity": 0, "raman_active": false, "kinetic_energy": "Se 66%, Bi 34%", "motion": "stretches Bi–Se"}, {"frequency_cm-1": 179, "symmetry": "A1g", "relative_intensity": null, "raman_active": true, "kinetic_energy": "Se 66%, Bi 34%", "motion": "stretches Bi–Se"}, {"frequency_cm-1": 181, "symmetry": "A1g", "relative_intensity": null, "raman_active": true, "kinetic_energy": "Se 68%, Bi 32%", "motion": "stretches Bi–Se"}]}, "ground_state": {"method": "r²SCAN+rVV10", "program": "dft", "energy_above_hull_meV_per_atom": 6, "magnetic_order": "none"}, "notes_on_the_results": {"notes": ["The Born charges, as means over directions and each element's atoms, are 5.41 for Bi, 4.47 for Sn and −3.73 for Se. A line's dipole needn't follow from the mean Born charges, since their principal values run from 2.67 to 6.98 for Bi, from 2.85 to 5.27 for Sn and from −5.06 to −0.95 for Se.", "The lowest vibration at Γ, at 15 cm⁻¹, is too near zero to tell whether the crystal would distort.", "Spin–orbit coupling closes the gap in r²SCAN+rVV10, so these values, which leave it out, may be far off."]}, "run_times": {"this_property": ["r²SCAN+rVV10 finite-difference Γ-point phonons with their ground state (12 atoms, 144 k-points): 3.2 min on 16 vCPUs (Intel Xeon).", "r²SCAN DFPT permittivity and Born charges with their ground state (12 atoms, 144 k-points, further k-points of its own for the field's response): 97 s on 16 vCPUs (AMD EPYC).", "Together these used 78 vCPU-minutes."]}}